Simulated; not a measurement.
{"film": "amorphous In–Ga–Zn oxide (In:Ga:Zn = 3:1:1)", "defect": "one added H", "method": "Plane-wave PAW DFT in VASP 6.6.1, with the potentials In_d, Ga_d_GW, Zn, O and H, at 450 eV, in a periodic amorphous cell of about 72 metal atoms, made self-consistent at the one k-point (¼, ¼, ¼). Each run begins with a rough one in PBEsol, which in a charged cell gives a BRMIX warning, as it starts from neutral atoms. Every run is a single point at a structure that r²SCAN relaxed in our DFT code, in a cell that a learned potential had quenched. A defect's structure is a minimum from a search about one site. It needn't be the lowest there, nor its charge the stable one. The cell has one defect for about 100 O, and a uniform background cancels any charge. Its O are matched to the perfect film's by the least movement, which also names any vacant site, and a distance from the defect is from the nearest of that site and its H. r²SCAN and LAK are meta-GGAs, and HSE06 is a screened hybrid. A quadrupole coupling, as NMR sees it, is C_Q = eQV_zz/h, where V_zz is the largest principal value in size of the electric field gradient at the nucleus, with the atoms at rest and no spin. η is that tensor's asymmetry, from 0 to 1, and near 1 the sign of C_Q means little. Q is 2.85783 for ²H, −25.58 for ¹⁷O, 772 for ¹¹⁵In, 107 for ⁷¹Ga and 122 for ⁶⁷Zn, in mb (Pyykkö, Mol. Phys. 116, 1328, 2018), the last good to 8%. The cores are frozen, so their polarisation is left out. The atoms described are any H, any hydroxyl's O, the nearest metal to any H on metal and, where electrons are trapped, the nearby metal or pair of metals whose spheres gain most s electrons in r²SCAN. Beside an H, those must also match the metals that hold the electrons in our DFT code. If that leaves no O or no metal, the most changed one is added, which is that within 4 Å whose 1s level the defect moves most, up or down. In, Ga and Zn count as bonded to O within 2.65, 2.35 and 2.5 Å, and to H within 2.45, 2.2 and 2.25, and H to O within 1.3. Sites with no such form, which can be most of them, give no value. Two sites that lead to one form count once, and a quantity is over those that have it in all its methods.", "film's_making": "The film is modelled by 8 cubic, periodic and stoichiometric cells of 168 atoms, with no surface and no hydrogen of their own. A learned potential cooled each from a melt, at 10 K/ps from 1,900 to 700 K, at no pressure. r²SCAN relaxed the cells to zero pressure, though a cube keeps a shear stress of about 1 GPa, and aged them: it put a vacancy (neutral, and +2) or a proton at each O, or a hydride beside each metal atom, relaxed, undid that and relaxed again, and kept any form that was over 0.04 eV lower with no O–O or metal–metal bond. A wider search can still find lower ones. A sputtered or ALD film isn't made so, and its structure may differ.", "known_errors": "Against PySCF's r²SCAN with all electrons in 11 small molecules, the gradients at In, Ga and Zn were on average 10 to 12% too small with the usual potentials, and 2 to 4% with semicore ones, which free the next s and p shells. With either they were about 4% too small at O, and 3% too large at H. In four cells of amorphous InGaZnO₄, semicore potentials raised In's by 10%, Ga's by 9% and Zn's by 4%. No value here is corrected for that. In five defects' cells with the usual potentials, a cutoff of 600 eV or four k-points moved an element's in r²SCAN by under 1% on average. No larger cell was tried, and no second code has repeated a film.", "lab_check": "Against seven measured couplings of Zn, Ga and O in crystalline oxides and hydroxides, r²SCAN's median miss was 20%, which misses our bar of 15%, LAK's 20% and HSE06's 18%. r²SCAN's were 20 to 26% too small at three Ga, 43% at the one Zn, and up to 17% too large at three O. With semicore potentials, which we tried afterwards, its median miss was 18%. We found none at In or H, or in a film.", "summary_of": "Quadrupole couplings", "density_g/cm³": 6.27, "cells": 8, "the size of ²H's C_Q at a hydroxyl's H at charge +1, in MHz": {"values": 32, "how_many_of_those_are_of_a_form_that": {"lies over another that a wider search found at its site": 3, "leaves a lasting rearrangement of the film": 5, "relaxes to another structure in HSE06": 1}, "mean": {"r²SCAN": 0.243, "LAK": 0.242, "HSE06": 0.244}, "standard_deviation": {"r²SCAN": 0.04, "LAK": 0.041, "HSE06": 0.041}, "least": {"r²SCAN": 0.141, "LAK": 0.135, "HSE06": 0.141}, "most": {"r²SCAN": 0.302, "LAK": 0.303, "HSE06": 0.305}, "mean_by_the_atom's_neighbours,_or_for_a_hydroxyl's_H_by_its_O's": {"In2Zn (5 values)": {"r²SCAN": 0.262, "LAK": 0.261, "HSE06": 0.264}, "In3 (13 values)": {"r²SCAN": 0.239, "LAK": 0.238, "HSE06": 0.24}}}, "the size of ²H's C_Q at a hydroxyl's H at charge −1 (with two electrons trapped on metals), in MHz": {"values": 33, "how_many_of_those_are_of_a_form_that": {"is of a sort that in HSE06 is almost never as stable as charge +1, except in Ga-rich films with no In": 33, "is shallow in r²SCAN, and may ionise in a larger cell": 19, "leaves a lasting rearrangement of the film": 18, "lies over another that a wider search found at its site": 9, "relaxes to another structure in HSE06": 1}, "mean": {"r²SCAN": 0.24, "LAK": 0.239, "HSE06": 0.241}, "standard_deviation": {"r²SCAN": 0.042, "LAK": 0.044, "HSE06": 0.043}, "least": {"r²SCAN": 0.134, "LAK": 0.127, "HSE06": 0.133}, "most": {"r²SCAN": 0.301, "LAK": 0.302, "HSE06": 0.302}, "mean_by_the_atom's_neighbours,_or_for_a_hydroxyl's_H_by_its_O's": {"In2 (9 values)": {"r²SCAN": 0.259, "LAK": 0.258, "HSE06": 0.26}, "In2Zn (10 values)": {"r²SCAN": 0.242, "LAK": 0.241, "HSE06": 0.243}, "InZn2 (4 values)": {"r²SCAN": 0.207, "LAK": 0.204, "HSE06": 0.208}}}, "the size of ²H's C_Q at an H on metal at charge −1, in MHz": {"values": 32, "how_many_of_those_are_of_a_form_that": {"leaves a lasting rearrangement of the film": 12, "is of a sort that usually isn't the lowest at this charge": 32, "lies over another that a wider search found at its site": 1, "relaxes to another structure in HSE06": 1}, "mean": {"r²SCAN": 0.054, "LAK": 0.056, "HSE06": 0.055}, "standard_deviation": {"r²SCAN": 0.017, "LAK": 0.017, "HSE06": 0.017}, "least": {"r²SCAN": 0.027, "LAK": 0.028, "HSE06": 0.028}, "most": {"r²SCAN": 0.103, "LAK": 0.107, "HSE06": 0.106}, "mean_by_the_atom's_neighbours,_or_for_a_hydroxyl's_H_by_its_O's": {"In2 (14 values)": {"r²SCAN": 0.045, "LAK": 0.047, "HSE06": 0.046}, "InGa (4 values)": {"r²SCAN": 0.07, "LAK": 0.073, "HSE06": 0.072}, "InZn (8 values)": {"r²SCAN": 0.058, "LAK": 0.06, "HSE06": 0.059}}}, "the size of ¹¹⁵In's C_Q at a metal with a share of the trapped electrons at charge −1 (with two electrons trapped on metals), in MHz": {"values": 38, "how_many_of_those_are_of_a_form_that": {"is of a sort that in HSE06 is almost never as stable as charge +1, except in Ga-rich films with no In": 38, "is shallow in r²SCAN, and may ionise in a larger cell": 20, "leaves a lasting rearrangement of the film": 22, "lies over another that a wider search found at its site": 11, "relaxes to another structure in HSE06": 1}, "mean": {"r²SCAN": 271, "LAK": 281, "HSE06": 290}, "standard_deviation": {"r²SCAN": 96, "LAK": 98, "HSE06": 101}, "least": {"r²SCAN": 108, "LAK": 121, "HSE06": 116}, "most": {"r²SCAN": 448, "LAK": 463, "HSE06": 476}, "mean_by_the_atom's_neighbours,_or_for_a_hydroxyl's_H_by_its_O's": {"3 O (13 values)": {"r²SCAN": 313, "LAK": 324, "HSE06": 334}, "4 O (16 values)": {"r²SCAN": 285, "LAK": 296, "HSE06": 305}, "5 O (9 values)": {"r²SCAN": 184, "LAK": 191, "HSE06": 198}}}, "the size of ¹¹⁵In's C_Q at the most changed metal within 4 Å at charge +1, in MHz": {"values": 22, "how_many_of_those_are_of_a_form_that": {"leaves a lasting rearrangement of the film": 4, "lies over another that a wider search found at its site": 1, "relaxes to another structure in HSE06": 1}, "mean": {"r²SCAN": 226, "LAK": 224, "HSE06": 238}, "standard_deviation": {"r²SCAN": 64, "LAK": 63, "HSE06": 67}, "least": {"r²SCAN": 146, "LAK": 144, "HSE06": 154}, "most": {"r²SCAN": 383, "LAK": 379, "HSE06": 401}, "mean_by_the_atom's_neighbours,_or_for_a_hydroxyl's_H_by_its_O's": {"5 O (8 values)": {"r²SCAN": 244, "LAK": 241, "HSE06": 257}, "6 O (13 values)": {"r²SCAN": 209, "LAK": 208, "HSE06": 220}}}, "the size of ¹¹⁵In's C_Q at the nearest metal to an H on metal at charge −1, in MHz": {"values": 18, "how_many_of_those_are_of_a_form_that": {"leaves a lasting rearrangement of the film": 8, "is of a sort that usually isn't the lowest at this charge": 18, "relaxes to another structure in HSE06": 1}, "mean": {"r²SCAN": 271, "LAK": 269, "HSE06": 284}, "standard_deviation": {"r²SCAN": 81, "LAK": 80, "HSE06": 85}, "least": {"r²SCAN": 129, "LAK": 129, "HSE06": 134}, "most": {"r²SCAN": 434, "LAK": 428, "HSE06": 452}, "mean_by_the_atom's_neighbours,_or_for_a_hydroxyl's_H_by_its_O's": {"4 O and 1 H (4 values)": {"r²SCAN": 264, "LAK": 262, "HSE06": 278}, "5 O and 1 H (14 values)": {"r²SCAN": 272, "LAK": 271, "HSE06": 286}}}, "the size of ¹⁷O's C_Q at a hydroxyl's O at charge +1, in MHz": {"values": 32, "how_many_of_those_are_of_a_form_that": {"lies over another that a wider search found at its site": 3, "leaves a lasting rearrangement of the film": 5, "relaxes to another structure in HSE06": 1}, "mean": {"r²SCAN": 5.37, "LAK": 5.62, "HSE06": 5.39}, "standard_deviation": {"r²SCAN": 0.93, "LAK": 0.96, "HSE06": 0.92}, "least": {"r²SCAN": 3.3, "LAK": 3.65, "HSE06": 3.28}, "most": {"r²SCAN": 6.94, "LAK": 7.31, "HSE06": 6.89}, "mean_by_the_atom's_neighbours,_or_for_a_hydroxyl's_H_by_its_O's": {"In2Zn (5 values)": {"r²SCAN": 5.7, "LAK": 6.0, "HSE06": 5.7}, "In3 (13 values)": {"r²SCAN": 5.27, "LAK": 5.54, "HSE06": 5.25}}}, "the size of ¹⁷O's C_Q at a hydroxyl's O at charge −1 (with two electrons trapped on metals), in MHz": {"values": 33, "how_many_of_those_are_of_a_form_that": {"is of a sort that in HSE06 is almost never as stable as charge +1, except in Ga-rich films with no In": 33, "is shallow in r²SCAN, and may ionise in a larger cell": 19, "leaves a lasting rearrangement of the film": 18, "lies over another that a wider search found at its site": 9, "relaxes to another structure in HSE06": 1}, "mean": {"r²SCAN": 5.47, "LAK": 5.69, "HSE06": 5.52}, "standard_deviation": {"r²SCAN": 1.23, "LAK": 1.16, "HSE06": 1.25}, "least": {"r²SCAN": 2.8, "LAK": 2.98, "HSE06": 2.89}, "most": {"r²SCAN": 7.44, "LAK": 7.18, "HSE06": 7.64}, "mean_by_the_atom's_neighbours,_or_for_a_hydroxyl's_H_by_its_O's": {"In2 (9 values)": {"r²SCAN": 5.86, "LAK": 6.05, "HSE06": 5.92}, "In2Zn (10 values)": {"r²SCAN": 5.31, "LAK": 5.6, "HSE06": 5.37}, "InZn2 (4 values)": {"r²SCAN": 4.22, "LAK": 4.55, "HSE06": 4.24}}}, "the size of ¹⁷O's C_Q at the most changed O within 4 Å at charge −1, in MHz": {"values": 32, "how_many_of_those_are_of_a_form_that": {"leaves a lasting rearrangement of the film": 12, "is of a sort that usually isn't the lowest at this charge": 32, "lies over another that a wider search found at its site": 1, "relaxes to another structure in HSE06": 1}, "mean": {"r²SCAN": 3.83, "LAK": 3.59, "HSE06": 4.01}, "standard_deviation": {"r²SCAN": 1.07, "LAK": 0.97, "HSE06": 1.13}, "least": {"r²SCAN": 1.88, "LAK": 1.76, "HSE06": 1.97}, "most": {"r²SCAN": 5.33, "LAK": 5.08, "HSE06": 5.54}, "mean_by_the_atom's_neighbours,_or_for_a_hydroxyl's_H_by_its_O's": {"In2Ga (3 values)": {"r²SCAN": 4.66, "LAK": 4.33, "HSE06": 4.9}, "In2Zn (4 values)": {"r²SCAN": 4.38, "LAK": 3.98, "HSE06": 4.64}, "In3Zn (3 values)": {"r²SCAN": 3.69, "LAK": 3.49, "HSE06": 3.91}, "In4 (5 values)": {"r²SCAN": 2.6, "LAK": 2.46, "HSE06": 2.71}, "InGa2 (3 values)": {"r²SCAN": 4.56, "LAK": 4.23, "HSE06": 4.77}, "InGaZn (3 values)": {"r²SCAN": 4.47, "LAK": 4.22, "HSE06": 4.62}}}, "the size of ⁶⁷Zn's C_Q at a metal with a share of the trapped electrons at charge −1 (with two electrons trapped on metals), in MHz": {"values": 8, "how_many_of_those_are_of_a_form_that": {"is shallow in r²SCAN, and may ionise in a larger cell": 6, "is of a sort that in HSE06 is almost never as stable as charge +1, except in Ga-rich films with no In": 8, "lies over another that a wider search found at its site": 2, "relaxes to another structure in HSE06": 1, "leaves a lasting rearrangement of the film": 3}, "mean": {"r²SCAN": 20.4, "LAK": 21.2, "HSE06": 21.5}, "standard_deviation": {"r²SCAN": 7.8, "LAK": 8.1, "HSE06": 8.1}, "least": {"r²SCAN": 10.5, "LAK": 10.5, "HSE06": 10.7}, "most": {"r²SCAN": 32.9, "LAK": 34.2, "HSE06": 34.1}}, "the size of ⁶⁷Zn's C_Q at the most changed metal within 4 Å at charge +1, in MHz": {"values": 6, "how_many_of_those_are_of_a_form_that": {"lies over another that a wider search found at its site": 1, "leaves a lasting rearrangement of the film": 1}, "mean": {"r²SCAN": 33.9, "LAK": 34.5, "HSE06": 34.4}, "standard_deviation": {"r²SCAN": 10.8, "LAK": 11.0, "HSE06": 10.8}, "least": {"r²SCAN": 16.4, "LAK": 16.8, "HSE06": 17.1}, "most": {"r²SCAN": 48.1, "LAK": 49.1, "HSE06": 48.7}}, "the size of ⁶⁷Zn's C_Q at the nearest metal to an H on metal at charge −1, in MHz": {"values": 11, "how_many_of_those_are_of_a_form_that": {"leaves a lasting rearrangement of the film": 4, "is of a sort that usually isn't the lowest at this charge": 11, "lies over another that a wider search found at its site": 1}, "mean": {"r²SCAN": 16.3, "LAK": 16.6, "HSE06": 16.9}, "standard_deviation": {"r²SCAN": 4.9, "LAK": 4.9, "HSE06": 5.1}, "least": {"r²SCAN": 9.6, "LAK": 9.6, "HSE06": 9.7}, "most": {"r²SCAN": 23.7, "LAK": 24.2, "HSE06": 24.9}, "mean_by_the_atom's_neighbours,_or_for_a_hydroxyl's_H_by_its_O's": {"3 O and 1 H (7 values)": {"r²SCAN": 15.8, "LAK": 16.0, "HSE06": 16.4}, "4 O and 1 H (4 values)": {"r²SCAN": 17.3, "LAK": 17.7, "HSE06": 17.8}}}, "the size of ⁷¹Ga's C_Q at a metal with a share of the trapped electrons at charge −1 (with two electrons trapped on metals), in MHz": {"values": 9, "how_many_of_those_are_of_a_form_that": {"is of a sort that in HSE06 is almost never as stable as charge +1, except in Ga-rich films with no In": 9, "is shallow in r²SCAN, and may ionise in a larger cell": 5, "leaves a lasting rearrangement of the film": 6, "lies over another that a wider search found at its site": 4}, "mean": {"r²SCAN": 22.1, "LAK": 23.0, "HSE06": 23.3}, "standard_deviation": {"r²SCAN": 9.5, "LAK": 10.2, "HSE06": 10.3}, "least": {"r²SCAN": 11.9, "LAK": 11.0, "HSE06": 11.5}, "most": {"r²SCAN": 38.4, "LAK": 40.1, "HSE06": 40.8}}, "the size of ⁷¹Ga's C_Q at the most changed metal within 4 Å at charge +1, in MHz": {"values": 4, "how_many_of_those_are_of_a_form_that": {"lies over another that a wider search found at its site": 1}, "mean": {"r²SCAN": 20.8, "LAK": 21.0, "HSE06": 21.7}, "standard_deviation": {"r²SCAN": 4.4, "LAK": 4.3, "HSE06": 4.7}, "least": {"r²SCAN": 16.1, "LAK": 16.1, "HSE06": 16.4}, "most": {"r²SCAN": 26.6, "LAK": 26.6, "HSE06": 27.8}}}